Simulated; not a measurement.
{"formula": "BeSeO3·H2O", "space_group": "P2_12_12_1", "property": "second-order optical susceptibility", "method": {"name": "r²SCAN perturbation theory to third order, for the electrons at low frequency with the ions held", "program": "The DFT code, with our own scripts for the figures over directions", "known_error": "In our tests on 17 crystals with gaps over 1.5 eV in r²SCAN, a main entry was typically 15% from the one measured with infrared light and at worst 3 times it, in NaNO₂, and small entries were far rougher."}, "notes": ["The response has local fields but no excitons, and keeps r²SCAN's own gap, which is about 5.5 eV on its k-mesh, though a mesh can miss the band edges.", "d is half of χ⁽²⁾, in Voigt's notation with x, y and z along a, b and c. Symmetry, and Kleinman's at low frequency, gives the entries that aren't listed, and all change sign in the inverted crystal.", "A powder's d is Kurtz and Perry's root mean square over orientations, which ignores phase matching. The largest d is a size, without its sign.", "Miller's ratio is the powder's d over the cube of the mean linear susceptibility.", "The groups that contain hydrogen are held in one orientation here. In a real crystal such groups often turn or are disordered, which can average their share of the effect away.", "The remaining notes are on the crystal's structure and ground state.", "The gap in r²SCAN is typically 20 to 30% too narrow, by our tests."], "values": {"powder_d_pm_per_V": 0.09, "largest_d_with_pump_and_harmonic_polarised_alike_pm_per_V": 0.13, "light_polarised_for_that_d": "at θ = 55° from z and φ = 45° from x", "d_pm_per_V": {"d14": 0.11}, "refractive_indices_for_light_polarised": {"along a": 1.617, "along b": 1.709, "along c": 1.688}, "miller_ratio_pm_per_V": 0.016}, "structure": {"cell": {"a": 5.593, "b": 7.524, "c": 7.819}, "sites": [["Be", "4a", 0.114, 0.2383, 0.2323], ["H", "4a", 0.1325, 0.5918, 0.5588], ["H", "4a", 0.2269, 0.5381, 0.1845], ["Se", "4a", 0.2077, 0.0842, 0.5764], ["O", "4a", 0.091, 0.0874, 0.0836], ["O", "4a", 0.1614, 0.767, 0.2117], ["O", "4a", 0.21, 0.8302, 0.8841], ["O", "4a", 0.2336, 0.4152, 0.142]], "relaxed_in": "r²SCAN", "starting_structure": "a calculated one from the Materials Project"}, "ground_state": {"method": "r²SCAN", "program": "dft", "energy_above_hull_meV_per_atom": 0, "magnetic_order": "none"}, "run_times": {"this_property": ["r²SCAN DFPT Raman tensors and χ⁽²⁾ with their ground state (32 atoms, 12 k-points, 36-point k-mesh for the density and further k-points of its own for the field's response): 66 s on 16 vCPUs (AMD EPYC)."]}}